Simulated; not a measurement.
{"formula": "GaAlP2", "space_group": "I-42d", "property": "barrier to an ion's migration", "of": {"ion": "Al", "charge": 3, "mechanism": "vacancy", "path": "the easiest"}, "method": {"name": "r²SCAN in a supercell, on paths from nudged elastic bands in the learned potential PET-MAD", "program": "The DFT code, with UPET 0.3.1 and ASE 3.30 for the paths", "known_error": ""}, "notes": ["The barrier is the least energy, above the lowest form of one isolated vacancy, at which the hops that were found join into an endless path. The energy to make the vacancy, its binding to other defects, and zero-point motion are left out.", "The supercell has 64 atoms and repeats every 10.9 Å, with the crystal's lattice held. The vacancy is made by removing Al³⁺, against a uniform background charge, so no polaron goes with it. A real vacancy may take a lower charge than that.", "The potential's own figures and the size corrections come from structures that the learned potential PET-MAD relaxed and DFT didn't. The potential was trained on r²SCAN, and has no notion of charge.", "Each energy has its own size correction, for the strain between the defect and its periodic copies, which the potential finds in a cell of 320 atoms. By a sum over point charges, the charge's interaction with its copies makes the barrier too high by about 1.2 eV divided by the static permittivity, which wasn't calculated.", "The search follows a limited number of forms and hops, and can miss a lower path.", "Fixed settings of the search for hops, unless a run says otherwise: BFGS relaxes the defect's forms to 0.015 eV/Å or for 150 steps, whichever comes first. Each hop is first relaxed halfway along, in up to 5 of the roomiest ways past the atoms in between. Only hops that may bear on a barrier, and a few more, get a band, by one of those ways. Another way gets one only if its middle lies below that band's top, so a lower way can be missed. A band starts with 5 to 9 images between its ends, and has springs of 1 eV/Å² and the improved tangent. FIRE moves it to 0.3 eV/Å or for 25 steps, and then, with its top image climbing and looser limits for the others, to 0.04 eV/Å or for 80 steps. A band that passes a resting place is split there. A top image that hasn't settled is then moved on its own, by BFGS. A hop is given up if its ends relax to other places, if over 0.12 eV/Å is left on its top image, or if an atom jumps over 2.2 Å between images. In a larger cell BFGS relaxes each form and saddle to 0.01 eV/Å or for 110 steps, with a saddle kept from moving along its unstable mode, or along its band if none is found. It counts as lost there if its fastest atom's distance to one of its 4 nearest neighbours changes by over 0.3 Å. Any band still running 120 minutes into the search is stopped, and so is any relaxation at 180 minutes.", "Fixed settings of the denser bands in PET-MAD: up to 12 hops that still have no saddle, and may decide the easiest path or the barrier that was asked for, get such bands from two starts, and keep the lower. Those have 7 to 35 images between their ends, whatever number the run has set, and springs of 5 eV/Å². FIRE moves them whole for up to 250 steps, and only then do their top images climb, by BFGS. They are given up 220 minutes into the search, and in this potential the search's other two limits on time are 180 minutes longer than usual.", "Fixed settings of DFT's correction of a hop: it takes up to 10 quasi-Newton steps, which start from the potential's force constants and move no atom over 0.2 Å. They end once the next is predicted to change the energy by under 0.02 eV, or 0.06 after the last that is allowed, and that change is added. A saddle whose first forces reach 0.15 eV/Å (rms) is also tested by a step off it, if any step is left.", "The remaining notes are on the crystal's structure and ground state.", "The gap in r²SCAN is typically 20 to 30% too narrow, by our tests."], "values": {"barrier_eV": 1.8, "path_crosses_the_crystal": "in all three directions", "hops_calculated_in_DFT": [{"between": "two Al sites", "length_Å": 3.87, "direction": "along ⟨201⟩", "saddle_above_the_lowest_form_eV": 1.8}], "neighbours_of_the_moving_ion": {"at_the_limiting_saddle": "3 P at 2.25 to 2.55 Å, 2 more P at 2.72 Å and 2 Ga at 3.08 Å", "nearest_other_atom_there": "P at 3.51 Å", "nearest_P_there_had_they_not_moved": "2.00 to 2.75 Å", "nearest_P_when_it_is_on_its_lattice_site": "4 at 2.37 Å"}, "size_correction_in_the_barrier_eV": -0.04, "by_the_learned_potential_alone": {"barrier_eV": 1.6, "energies_along_the_limiting_hop_without_size_correction_eV": [0.0, 0.03, 0.18, 0.46, 0.57, 0.55, 0.59, 0.8, 1.08, 1.25, 1.24, 1.14, 1.05, 1.05, 1.26, 1.49, 1.61, 1.64, 1.6, 1.48, 1.26, 1.07, 1.08, 1.16, 1.25, 1.27, 1.11, 0.82, 0.6, 0.55, 0.57, 0.49, 0.19, 0.03, 0.0], "limiting_hop_bows_by_Å": 0.8}}, "structure": {"cell": {"a": 5.465, "c": 10.935}, "sites": [["Ga", "4a", 0, 0, 0], ["Al", "4b", 0, 0, 0.5], ["P", "8d", 0.2496, 0.25, 0.125]], "relaxed_in": "r²SCAN", "starting_structure": "a calculated one from the Alexandria database"}, "ground_state": {"method": "r²SCAN", "program": "dft", "energy_above_hull_meV_per_atom": 4, "magnetic_order": "none"}, "notes_on_the_results": {"notes": ["In the potential, and before any correction for the cell's size, the limiting hop has a resting place on the way, 0.59 eV below the saddle.", "On the potential's vacancy and saddle, r²SCAN found forces of 0.20 eV/Å (rms). Relaxing them in r²SCAN moved atoms by up to 0.16 Å. That took 1 step for the vacancy and 2 steps for the saddle.", "Of 2 candidate hops, the potential has a finished band for each. With no correction for the cell's size, it has the limiting hop's top at 1.64 eV. The lowest hop that this calculation left to the potential is one of 5.47 Å along a, with its top at 3.54 eV.", "In the supercell the potential has 1.64 eV for the saddle that limits its own easiest path, and on the same structures, with no atom moved, a second potential, PET-OMat, has 1.39 eV."]}, "run_times": {"this_property": ["The learned potential PET-MAD, relaxations and nudged elastic bands for a vacancy's hops, then single points of the smaller cell in PET-OMat (63 atoms, at least 2 paths, minima and saddles relaxed again with 319 atoms): 27 min on 16 vCPUs (AMD EPYC).", "The learned potential PET-MAD, finite-difference Hessian to precondition DFT's steps, 2 runs (63 atoms): 52 to 53 s each on 4 vCPUs (AMD EPYC).", "r²SCAN single point, 6 runs (63 atoms, 1 k-point, charged cell): 13 to 17 s each on 4 vCPUs (AMD EPYC), summing to 92 s.", "Together these used 7.3 vCPU-hours."]}}